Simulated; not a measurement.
{"formula": "Rb2PtRh2S4", "space_group": "Fmmm", "property": "relaxed structure and formation energy", "method": {"name": "r²SCAN", "program": "dft", "known_error": "On compounds other than oxides and halides in our tests, it missed measured formation enthalpies by 0.06 eV per atom and volumes by 1.6% on average. Its competing phases and elements may have used any of our builds. Put on one zero, their energies agreed within 0.13 meV per atom in nine of ten, but about one magnetic run in fifty ended in another state."}, "notes": ["A learned potential took the relaxation's first steps, and DFT finished it. No distortion of lower symmetry was looked for, except any that an order of spins or orbitals brings, so the crystal may be unstable against one.", "The values with spin–orbit coupling rest on a further run, with no atom moved and the spins started along c. All the others leave it out.", "The hull is built from a list of measured and predicted phases of these elements, in the same method. Most of those were relaxed by a learned potential and then loosely by DFT, which in a few left the potential's cell as it was.", "In our tests the cohesive energies of 22 transition metals missed by 0.4 eV per atom on average, and a compound carries its elements' errors in proportion.", "The formation energy is relative to bcc Rb, fcc Pt, fcc Rh and orthorhombic S₈.", "Our list of phases has no other structure of this formula, so none was compared.", "The magnetic orders were compared without spin–orbit coupling, which is strong on Rh, and can change which is lowest.", "r²SCAN can give a metal moments that are too large, or that the real one lacks, and can choose the wrong order."], "caution": "Some of these results are doubtful; see the notes after them.", "structure": {"cell": {"a": 6.016, "b": 10.63, "c": 13.681}, "sites": [["Rb", "8i", 0, 0, 0.3431], ["Pt", "4a", 0, 0, 0], ["Rh", "8e", 0.25, 0.25, 0], ["S", "16m", 0, 0.1653, 0.1138]], "relaxed_in": "r²SCAN", "before_relaxation": {"source": "a calculated one from the Open Quantum Materials Database", "space_group": "Fmmm", "cell": {"a": 5.874, "b": 10.936, "c": 13.808}, "sites": [["Rb", "8i", 0, 0, 0.3454], ["Pt", "4a", 0, 0, 0], ["Rh", "8e", 0.25, 0.25, 0], ["S", "16m", 0, 0.1616, 0.1133]]}}, "values": {"formation_energy_eV_per_atom": -0.817, "energy_above_hull_meV_per_atom": 48, "cohesive_energy_eV_per_atom": 4.14, "band_gap_eV": 0.0, "states_at_fermi_level_per_eV_per_atom": 0.29, "unenhanced_sommerfeld_coefficient_mJ_per_K2_per_mol_of_atoms": 0.69, "density_g_per_cm3": 5.32, "volume_Å3_per_atom": 24.3, "magnetic_order": "antiferromagnetic", "kind_of_order_is_decided_in_this_method": false, "net_moment_μB_per_formula_unit": 0.0, "formation_energy_with_spin_orbit_eV_per_atom": -0.811, "band_gap_with_spin_orbit_eV": 0.0, "states_at_fermi_level_with_spin_orbit_per_eV_per_atom": 0.31, "dimensions_of_bonding": 3, "is_polar": false, "nearest_neighbours_Å": {"Rh–S": 2.34, "Pt–S": 2.35, "Rb–S": 3.53}, "neighbours": {"Rb": "8 S (4 at 3.53, 2 at 3.60 and 2 at 3.61 Å)", "Pt": "4 S at 2.35 Å and 4 Rh at 3.05 Å [PtS₄ square, angles 83 to 97°]", "Rh": "4 S at 2.34 Å, 2 Rh at 3.01 Å and 2 Pt at 3.05 Å [RhS₄ square, angles 83 to 97°]", "S": "2 Rh at 2.34 Å, 1 Pt at 2.35 Å and 4 Rb (2 at 3.53, 1 at 3.60 and 1 at 3.61 Å)"}, "shortest_distances_of_other_pairs_Å": {"Rb–Pt": 3.69, "Rb–Rh": 3.73, "Rb–Rb": 3.94}, "lowest_mixture_of_other_formulas": [{"formula": "Rb2PtS2", "space_group": "Immm", "share_of_atoms": 0.556, "formation_energy_eV_per_atom": -1.099, "structure_is_from": "the Materials Project"}, {"formula": "Rh17S15", "space_group": "Pm-3m", "share_of_atoms": 0.309, "formation_energy_eV_per_atom": -0.553, "structure_is_from": "the Materials Project"}, {"formula": "Rh3S4", "space_group": "C2/m", "share_of_atoms": 0.135, "formation_energy_eV_per_atom": -0.619, "structure_is_from": "the Materials Project"}], "energy_above_that_mixture_meV_per_atom": 48}, "notes_on_the_results": {"notes": ["The states at the Fermi level are averaged over about 0.1 eV. Its bands overlap so little that this average may be what gives it most of them, so they and the Sommerfeld coefficient are only rough.", "Through its 4 S, Pt shares edges with 4 Rh. Through its 4 S, Rh shares edges with 2 Pt and 2 Rh. That count leaves out Rb.", "The magnetic order is undecided, since the lowest states are too close to rank with confidence.", "It has no gap, as the valence and conduction bands overlap, by at least 0.05 eV.", "With spin–orbit coupling it has no gap, as the valence and conduction bands overlap by at least 0.05 eV. Without it there is none, as they overlap by at least 0.05 eV. The two overlaps come from different k-points, so a change in them needn't all be the coupling's."]}, "run_times": {"relaxation_and_ground_state": ["The learned potential PET-MAD, first guess at the structure, which DFT may not use (9 atoms): 10 s on 4 vCPUs (Intel Xeon).", "r²SCAN single point, 4 runs (9 atoms): from 12 s (192 k-points, spin-polarised, light settings) to 29 s (160 k-points, spin-polarised, light settings) on 4 vCPUs (Intel Xeon), summing to 82 s.", "r²SCAN single point, 10 runs (spin-polarised): from 6 s (9 atoms, 160 k-points, light settings) to 1.9 min (18 atoms, 256 k-points) on 16 vCPUs (Intel Xeon), summing to 4.0 min.", "r²SCAN relaxation, 2 runs (spin-polarised): 25 s (9 atoms, 240 k-points, 7 steps) and 2.4 min (18 atoms, 90 k-points, 10 steps) on 16 vCPUs (Intel Xeon).", "r²SCAN single point, 2 runs (18 atoms, 80 k-points, spin-polarised, light settings): 21 to 24 s each on 16 vCPUs (Intel Xeon).", "r²SCAN single point with band energies, 3 runs (18 atoms, 256 k-points, spin-polarised): from 34 s (bands at 45 k-points) to 61 s (bands at 142 k-points) on 16 vCPUs (Intel Xeon), summing to 2.3 min.", "r²SCAN single point with density of states (18 atoms, 75 k-points, 600-point k-mesh for the density of states, spin-polarised): 45 s on 16 vCPUs (Intel Xeon).", "r²SCAN+SOC single point with density of states (18 atoms, 75 k-points, 600-point k-mesh for the density of states): 11 min on 16 vCPUs (Intel Xeon).", "r²SCAN+SOC single point with band energies (18 atoms, 75 k-points, bands at 10 k-points): 65 s on 16 vCPUs (Intel Xeon).", "Together these used 6.1 vCPU-hours."]}}